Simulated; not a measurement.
{"formula": "Rb2Pa2O5F2", "space_group": "I4/mmm", "property": "relaxed structure and formation energy", "method": {"name": "r²SCAN", "program": "dft", "known_error": "On compounds of Pa to Cm in our tests, with or without rVV10, it missed over 50 measured formation enthalpies by 0.07 to 0.08 eV per atom and 147 volumes by 2.2% on average. Its competing phases and elements may have used any of our builds. Put on one zero, their energies agreed within 0.13 meV per atom in nine of ten, but about one magnetic run in fifty ended in another state."}, "notes": ["A learned potential took the relaxation's first steps, and DFT finished it. No distortion of lower symmetry was looked for, except any that an order of spins or orbitals brings, so the crystal may be unstable against one.", "The values with spin–orbit coupling rest on a further run, with no atom moved. All the others leave it out. With Pa to Cm we haven't tested the coupling's effect on the formation energy against measurement, and it can differ much between functionals and between programs.", "The hull is built from a list of measured and predicted phases of these elements, in the same method. Most of those were relaxed by a learned potential and then loosely by DFT, which in a few left the potential's cell as it was.", "In our tests the cohesive energies of Th to Cm missed by up to 1 eV per atom.", "A label such as O1 counts that element's sites, in the structure's order.", "The formation energy is relative to bcc Rb, tetragonal Pa, O₂ molecules and F₂ molecules.", "Our list of phases has no other structure of this formula, so none was compared.", "Few compounds of Pa have been made, so a missing competing phase is likelier than usual.", "Protactinium has no stable isotope, so this crystal is radioactive.", "Where empty 5f levels set the gap, that in r²SCAN can be far narrower than a hybrid functional's, and we haven't tested it against measurement.", "With spin–orbit coupling a gap in r²SCAN is usually too narrow, so it needn't be nearer the real one than the gap without."], "structure": {"cell": {"a": 4.261, "c": 23.643}, "sites": [["Rb", "4e", 0, 0, 0.3102], ["Pa", "4e", 0, 0, 0.0895], ["O", "2a", 0, 0, 0], ["O", "8g", 0, 0.5, 0.103], ["F", "4e", 0, 0, 0.1901]], "relaxed_in": "r²SCAN", "before_relaxation": {"source": "a calculated one from the Alexandria database", "space_group": "I4/mmm", "cell": {"a": 4.291, "c": 23.875}, "sites": [["Rb", "4e", 0, 0, 0.311], ["Pa", "4e", 0, 0, 0.0889], ["O", "2a", 0, 0, 0], ["O", "8g", 0, 0.5, 0.1015], ["F", "4e", 0, 0, 0.1896]]}}, "values": {"formation_energy_eV_per_atom": -3.479, "energy_above_hull_meV_per_atom": 34, "cohesive_energy_eV_per_atom": 6.23, "band_gap_eV": 3.15, "gap_is_direct": false, "least_direct_gap_eV": 3.3, "density_g_per_cm3": 5.81, "volume_Å3_per_atom": 19.51, "magnetic_order": "none", "formation_energy_with_spin_orbit_eV_per_atom": -3.498, "band_gap_with_spin_orbit_eV": 2.51, "least_direct_gap_with_spin_orbit_eV": 2.75, "dimensions_of_bonding": 3, "is_polar": false, "nearest_neighbours_Å": {"Pa–O": 2.12, "Pa–F": 2.38, "Rb–F": 2.84}, "neighbours": {"Rb": "5 F (1 at 2.84 and 4 at 3.01 Å) and 4 O at 2.96 Å", "Pa": "5 O (1 at 2.12 and 4 at 2.15 Å) and 1 F at 2.38 Å [PaO₅F octahedron, angles 81 to 99°]", "O1": "2 Pa at 2.12 Å (180° apart)", "O2": "2 Pa at 2.15 Å (163° apart) and 2 Rb at 2.96 Å", "F": "1 Pa at 2.38 Å and 5 Rb (1 at 2.84 and 4 at 3.01 Å)"}, "shortest_distances_of_other_pairs_Å": {"Rb–Pa": 3.83}, "lowest_mixture_of_other_formulas": [{"formula": "RbPaO3", "space_group": "Pm-3m", "share_of_atoms": 0.568, "formation_energy_eV_per_atom": -3.357, "structure_is_from": "the Materials Project"}, {"formula": "Rb3PaF8", "space_group": "I4/mmm", "share_of_atoms": 0.273, "formation_energy_eV_per_atom": -3.644, "structure_is_by_analogy": true}, {"formula": "Pa2O5", "space_group": "R-3m", "share_of_atoms": 0.159, "formation_energy_eV_per_atom": -3.848, "structure_is_from": "our own calculations"}], "energy_above_that_mixture_meV_per_atom": 34}, "notes_on_the_results": {"notes": ["Through its 5 O and 1 F, Pa shares corners with 5 Pa (Pa–O–Pa 163 to 180°). That count leaves out Rb.", "No moments survive from a start with parallel spins.", "The band gap is indirect, from Γ to the zone-boundary point k = (0.5, 0.5, 0). The least direct gap lies at Γ. Here k is in the reciprocal axes of the conventional cell."]}, "run_times": {"relaxation_and_ground_state": ["The learned potential PET-MAD, first guess at the structure, which DFT may not use (11 atoms): 18 s on 4 vCPUs (AMD EPYC).", "r²SCAN single point, 3 runs (11 atoms): from 7 s (25 k-points) to 15 s (243 k-points) on 4 vCPUs (Intel Xeon), summing to 35 s.", "r²SCAN relaxation (11 atoms, 49 k-points, 6 steps): 12 s on 4 vCPUs (Intel Xeon).", "r²SCAN single point with band energies, 2 runs (11 atoms, 49 k-points): 7 s (bands at 15 k-points) and 11 s (bands at 47 k-points) on 4 vCPUs (Intel Xeon).", "r²SCAN+SOC single point with band energies (11 atoms, 25 k-points, bands at 9 k-points): 17 s on 4 vCPUs (Intel Xeon).", "r²SCAN+SOC single point with band energies (11 atoms, 25 k-points, with a search for the band edges over many further k-points): 7 s on 16 vCPUs (Intel Xeon).", "Together these used 8.5 vCPU-minutes."]}}